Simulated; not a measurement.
{"formula": "ErMo(CN)8·4H2O", "space_group": "P4/nmm", "property": "electric field gradients and quadrupole couplings", "method": {"name": "r²SCAN+rVV10", "program": "our DFT code", "known_error": "In our tests on 74 crystals, none a known magnet or with a U, 83 quadrupole couplings lay typically 10% from the measured ones, but small ones can be far off, and in four salts with nearly degenerate d orbitals Fe's Mössbauer splittings were mostly 1.6 to 3 times too large."}, "notes": ["The gradients are for atoms at rest. Vzz is the tensor's principal value of largest size. A coupling is the size of eQVzz/h, for the isotope's tabulated quadrupole moment Q (Stone, IAEA, INDC(NDS)-0833, 2021). A site's number counts its element's sites in the structure's order.", "The gradients are those of the magnetic state, whose order, uneven filling of the orbitals or slight distortion can give a site a gradient or an asymmetry that the structure's symmetry forbids. Where it makes a site's atoms differ, the largest is given. An NQR line leaves out the hyperfine field of that order, which would split it.", "Our tests had no ²H, and no ¹⁴N in a molecule. Where water or a CH₃, NH₃ or NH₄ group turns, a measured coupling is an average, and can be far smaller.", "Any hyperfine field from the 4f moments of Er is left out.", "The remaining notes are on the crystal's structure and ground state.", "Er is calculated as trivalent, with its 4f electrons held in the core, so their moment and levels are left out. Its PAW file is pslibrary's, regenerated with an added f projector that was set by agreement with VASP.", "Without a U, the gap in r²SCAN+rVV10 of a compound with moments on an open d shell can be several times too narrow.", "r²SCAN+rVV10 can choose the wrong magnetic order, or give one to a crystal that really has none."], "structure": {"origin_choice": 2, "cell": {"a": 10.398, "c": 7.657}, "sites": [["Er", "2c", 0.25, 0.25, 0.2926], ["Mo", "2a", 0.75, 0.25, 0], ["C", "8i", 0.25, 0.5526, 0.0802], ["C", "8i", 0.25, 0.6295, 0.7723], ["O", "8j", 0.1147, 0.1147, 0.4508], ["N", "8i", 0.25, 0.0524, 0.1298], ["N", "8i", 0.25, 0.5661, 0.6482], ["H", "16k", 0.0432, 0.1501, 0.5186]], "relaxed_in": "r²SCAN+rVV10", "starting_structure": "a measured one from the Crystallography Open Database"}, "values": {"sites": {"Er": {"Vzz_1e21_V_per_m2": null}, "Mo": {"Vzz_1e21_V_per_m2": 1.03, "asymmetry": 0.0, "isotope": "95Mo", "quadrupole_coupling_size_MHz": 0.547, "highest_NQR_line_MHz": 0.164}, "C1": {"Vzz_1e21_V_per_m2": -5.15, "asymmetry": 0.1}, "C2": {"Vzz_1e21_V_per_m2": -4.9, "asymmetry": 0.07}, "O": {"Vzz_1e21_V_per_m2": -13.9, "asymmetry": 0.7, "isotope": "17O", "quadrupole_coupling_size_MHz": 8.6, "highest_NQR_line_MHz": 2.39}, "N1": {"Vzz_1e21_V_per_m2": -6.88, "asymmetry": 0.18, "Vzz_axis": "towards a neighbouring C", "isotope": "14N", "quadrupole_coupling_size_MHz": 3.4, "highest_NQR_line_MHz": 2.7}, "N2": {"Vzz_1e21_V_per_m2": -6.83, "asymmetry": 0.12, "Vzz_axis": "towards a neighbouring C", "isotope": "14N", "quadrupole_coupling_size_MHz": 3.37, "highest_NQR_line_MHz": 2.63}, "H": {"Vzz_1e21_V_per_m2": 3.53, "asymmetry": 0.14, "isotope": "2H", "quadrupole_coupling_size_MHz": 0.244, "highest_NQR_line_MHz": 0.191}}}, "ground_state": {"method": "r²SCAN+rVV10", "program": "our DFT code", "energy_above_hull_meV_per_atom": 380, "magnetic_order_without_4f_moments": "antiferromagnetic"}, "notes_on_the_results": {"notes": ["In 10²¹ V/m², Vzz comes out as +11.1 (asymmetry 0.00) at Er. That isn't given as a value, since the 4f electrons are frozen as a round shell, which leaves out their own gradient.", "By Löwdin's projections, N1's p orbital along the axis of Vzz holds 1.45 electrons, and the two across it 1.16 each on average; N2's p orbital along the axis of Vzz holds 1.46 electrons, and the two across it 1.17 each on average. These counts move charge from anions to cations, so they compare only between sites with like neighbours, and to about 0.03 electron. In our tests such counts followed large changes of a gradient, but not always those of about 10%."]}, "run_times": {"this_property": ["Our DFT code, r²SCAN+rVV10 single point with electric field gradients (60 atoms, 54 k-points, spin-polarised): 82 s on 16 vCPUs (AMD EPYC).", "Our DFT code, r²SCAN+rVV10 single point (60 atoms, 54 k-points, spin-polarised): 1.9 min on 16 vCPUs (AMD EPYC).", "Together these used 51 vCPU-minutes."]}}